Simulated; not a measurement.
{"formula": "Eu2H2ICl", "space_group": "P4mm", "property": "Bader charges", "method": {"name": "r²SCAN, with Bader's analysis of the density", "program": "our DFT code", "known_error": "In our tests on over 100 crystals, our DFT code's and VASP's mean charges of an element differed by 0.01 e in the median, and by about 0.3 e at most, in perchlorates, where our DFT code's match a calculation with all the electrons."}, "notes": ["Sites are numbered by element in the order of the structure's list, and are given only where an element's atoms differ by 0.05 e or more.", "A Bader charge is not an oxidation state: in a salt it's usually smaller, and in an alloy it also counts how the atoms share the space.", "Our own script averages the atoms' charges, and gives any maximum of the density on a bond between two like atoms of a non-metal or metalloid to those atoms.", "The values leave out spin–orbit coupling.", "The remaining notes are on the crystal's structure and ground state.", "r²SCAN can make the volume of a compound of divalent Eu 5% too small.", "r²SCAN puts europium's filled 4f states too high, so the real gap may be much wider than r²SCAN's.", "With spin–orbit coupling a gap in r²SCAN is usually too narrow, so it needn't be nearer the real one than the gap without.", "r²SCAN can choose the wrong magnetic order, or give one to a crystal that really has none."], "structure": {"cell": {"a": 4.107, "c": 7.869}, "sites": [["Eu", "1a", 0, 0, 0], ["Eu", "1b", 0.5, 0.5, 0.336], ["H", "2c", 0.5, 0, 0.1824], ["I", "1a", 0, 0, 0.5514], ["Cl", "1b", 0.5, 0.5, 0.8933]], "relaxed_in": "r²SCAN", "starting_structure": "a calculated one from the Open Quantum Materials Database"}, "values": {"mean_charges_e": {"Eu": 1.48, "H": -0.7, "I": -0.74, "Cl": -0.82}, "charges_of_unlike_sites_e": {"Eu1": 1.51, "Eu2": 1.45}, "mean_basin_volumes_Å3": {"Eu": 20.3, "H": 10.0, "I": 43.1, "Cl": 29.1}}, "ground_state": {"method": "r²SCAN", "program": "our DFT code", "energy_above_hull_meV_per_atom": 15, "magnetic_order": "ferromagnetic"}, "run_times": {"this_property": ["Our DFT code, r²SCAN single point with Bader charges (6 atoms, 512 k-points, spin-polarised): 78 s on 4 vCPUs (Intel Xeon)."]}}